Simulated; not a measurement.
{"formula": "GeSeS", "space_group": "P2_1/c", "property": "point defect", "of": {"defect": "Se on Ge's site"}, "method": {"name": "DD-RSH-CAM supercell at one k-point, with the atoms held where r²SCAN+rVV10 left them after a search in PBEsol, and corrected for its size", "program": "VASP 6.6.1, with our DFT code for the band gap and the permittivities, and pydefect 0.10.1 for the correction", "known_error": "This sort of defect wasn't checked systematically, but donors' levels deeper than 0.1 eV were 0.4 eV from measured ones on average, and anion vacancies' 0.2 eV."}, "notes": ["Charges from +2 to 0 were calculated, in a supercell of 48 atoms whose images lie 11.5 Å apart. There, at one mean-value k-point, away from Γ, VASP relaxed eleven defect structures with PBEsol, and then, with r²SCAN+rVV10, the best at each charge that the defect held. A relaxation stops, often at its first step in the second functional, once it is predicted to gain under 4 meV more in the first or 8 meV in the second, and that gain is counted. One that runs out of steps may have up to 50 meV left. The size correction (after Kumagai and Oba) uses a static permittivity of 5.7 to 8.2 by axis.", "Only the nearest neighbours are listed, so longer bonds may be left out.", "The remaining notes are on the crystal's structure and ground state.", "The gap in r²SCAN+rVV10 is typically 20 to 30% too narrow, by our tests."], "caution": "Some of these results are doubtful; see the notes after them.", "values": {"host_band_gap_eV": 3.2, "stable_charges": [2, 0], "further_charges_may_be_stable": true, "transition_levels": [{"charges": "+2/0", "above_valence_band_eV": 1.17, "below_conduction_band_eV": 2.03}]}, "structure": {"cell": {"a": 6.207, "b": 8.434, "c": 5.989, "beta": 99.86}, "sites": [["Ge", "4e", 0.1269, 0.1388, 0.1275], ["Se", "4e", 0.2529, 0.6076, 0.5073], ["S", "4e", 0.2533, 0.1385, 0.4985]], "relaxed_in": "r²SCAN+rVV10", "starting_structure": "a calculated one, made by putting other elements into a structure from the Materials Project or the Crystallography Open Database and relaxing it with the learned potential PET-OMat"}, "ground_state": {"method": "r²SCAN+rVV10", "program": "our DFT code", "energy_above_hull_meV_per_atom": 7, "magnetic_order": "none"}, "notes_on_the_results": {"notes": ["VASP then ran DD-RSH-CAM on three of the defect's structures and on the perfect cell, with the atoms held. Those are the states that were stable in r²SCAN or might become so, and the hybrid hasn't tested any other charge. The valence-band top is the perfect cell's highest level, moved by r²SCAN's step from its k-point to the true top, and the gap of 3.2 eV is DD-RSH-CAM's by our DFT code. DD-RSH-CAM's share of exact exchange falls from 100% at short range to 18% at long range, which is the inverse of the crystal's electronic permittivity, and is half way between at 0.4 Å.", "As the Fermi level rises through the gap, the defect's charge goes from +2 to 0. (+2/0) lies 1.17 eV above the valence-band top and 2.03 eV below the conduction-band bottom. It takes more than one electron at once (negative U), and there the charge +1 lies 0.29 eV higher. No negative state was found to be stable in the gap.", "Counting from the valence-band top, the study from r²SCAN+rVV10's energies, in HSE06's gap of 2.6 eV, has (+2/0) at 0.70 eV. That puts (+2/0) 1.91 eV below HSE06's conduction-band bottom.", "At a charge of +2, it has 2 S at 2.21 Å and 1 Se at 2.39 Å, where Ge had 2 S at 2.23 Å and 2 Se at 2.37 Å (of which 1 Se is now 3.49 Å away), and lies 0.5 Å off the site, and one Se atom has moved 1.4 Å away from the defect's site, and two Se have formed a bond of 2.36 Å. At a charge of 0, it has 2 S at 2.27 to 2.50 Å and 2 Se at 2.42 to 2.62 Å, where Ge had 2 S at 2.23 Å and 2 Se at 2.37 Å, and lies 0.6 Å off the site.", "At a charge of +1, DD-RSH-CAM leaves a force of 0.9 eV/Å, net of any in the perfect cell, on an atom of a localised state that misses being stable by 0.29 eV, so that state might gain up to some tenths of an eV by relaxing.", "No run was made at a negative charge, since the search stops where PBEsol shows no level of the defect's own for more electrons, so such a state isn't ruled out."]}, "run_times": {"this_property": ["Our DFT code, r²SCAN DFPT permittivity and Born charges with their ground state (12 atoms, 60 k-points, further k-points of its own for the field's response): 31 s on 16 vCPUs (AMD EPYC).", "Our DFT code, RPA@r²SCAN dielectric matrix at one q-point with its ground state (12 atoms, 2 k-points, 1,289 empty bands, 150 eV screening cutoff): 28 s on 16 vCPUs (AMD EPYC).", "Our DFT code, DD-RSH-CAM single point (12 atoms, 45 k-points): 2.5 min on 16 vCPUs (AMD EPYC).", "Our DFT code, DD-RSH-CAM's screened stand-in single point with band energies (12 atoms, 45 k-points, bands at 6 k-points): 4.2 min on 16 vCPUs (AMD EPYC).", "Our DFT code, r²SCAN single point, 2 runs (12 atoms): 9 s (36 k-points) and 17 s (126 k-points) on 4 vCPUs (AMD EPYC).", "Our DFT code, r²SCAN single point with band energies, 2 runs (12 atoms, 36 k-points): 8 s (bands at 56 k-points) and 12 s (bands at 95 k-points) on 16 vCPUs (AMD EPYC).", "Our DFT code, r²SCAN single point with band energies, 3 runs (12 atoms): from 13 s (36 k-points, bands at 30 k-points) to 17 s (60 k-points, bands at 4 k-points) on 4 vCPUs (AMD EPYC), summing to 46 s.", "Our DFT code, HSE06 single point with band energies (12 atoms, 45 k-points, bands at 6 k-points): 2.6 min on 16 vCPUs (AMD EPYC).", "Our DFT code, r²SCAN DFPT Γ-point phonons, permittivity and Born charges with their ground state (12 atoms, 60 k-points, further k-points of its own for the field's response): 53 s on 16 vCPUs (AMD EPYC).", "pydefect, finite-size charge corrections, 10 runs: 2 to 3 s each on 4 vCPUs (AMD EPYC), summing to 23 s.", "Its runs, timed or not, include those on the perfect crystal, and the semilocal search for the defect's structures."]}}